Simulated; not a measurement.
{"formula": "LiVOsGe", "space_group": "F-43m", "property": "effective masses", "method": {"name": "r²SCAN without spin–orbit coupling or phonons, as the bare bands' conductivity masses, averaged over each edge's carriers at 300 K", "program": "The DFT code and BoltzTraP2 26.3.1", "known_error": "We have no test on the edges of a gap that may lie between d levels, whose masses depend strongly on the functional."}, "notes": ["The distance to the next band is the least at one k-point, among the states within 0.1 eV of the edge.", "Spin–orbit coupling on its heavy atoms can change the masses markedly.", "Spin–orbit coupling splits a degenerate valence top, and in our tests on nine cubic crystals made the holes' density-of-states mass 1.8 times lighter.", "Coordinates of k are in the reciprocal axes of the conventional cell.", "The remaining notes are on the crystal's structure and ground state.", "In an intermetallic compound, boride, carbide or silicide of a transition metal, the gap in r²SCAN can be too wide as well as too narrow."], "caution": "Some of these results are doubtful; see the notes after them.", "structure": {"cell": {"a": 5.934}, "sites": [["Li", "4a", 0, 0, 0], ["V", "4c", 0.25, 0.25, 0.25], ["Os", "4b", 0.5, 0.5, 0.5], ["Ge", "4d", 0.75, 0.75, 0.75]], "relaxed_in": "r²SCAN", "starting_structure": "a calculated one from the Open Quantum Materials Database"}, "values": {"electron_mass_mₑ": 0.64, "electron_density_of_states_mass_mₑ": 1.3, "effective_density_of_conduction_states_at_300_K_per_cm3": 3.7e+19, "conduction_bottom_at": "X", "distance_to_the_next_conduction_band_eV": 0.9, "hole_mass_mₑ": 0.61, "hole_density_of_states_mass_mₑ": 2.5, "effective_density_of_valence_states_at_300_K_per_cm3": 1e+20, "valence_top_at": "L", "distance_to_the_next_valence_band_eV": 0.0}, "ground_state": {"method": "r²SCAN", "program": "dft", "energy_above_hull_meV_per_atom": 0, "magnetic_order": "none"}, "notes_on_the_results": {"notes": ["Two bands meet at the valence top, to within 5 meV.", "HSE06 puts the conduction bottom near k = (0.6, 0.6, 0), so the electrons' masses may differ from these.", "The gap of these bands, 0.38 eV, is well under HSE06's with spin–orbit coupling, 0.64, but HSE06 can overstate the gaps of such compounds, so either may be the nearer."]}, "run_times": {"this_property": ["r²SCAN single point with band energies, 6 runs (4 atoms, 432 k-points): from 6 s (bands at 45 k-points) to 14 s (bands at 249 k-points) on 4 vCPUs (Intel Xeon), summing to 56 s.", "BoltzTraP2, band interpolation and Boltzmann transport (4 atoms, 3 bands, 521 irreducible k-points): 32 s on 4 vCPUs (Intel Xeon).", "Together these used 5.9 vCPU-minutes."]}}